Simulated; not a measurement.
{"film": "amorphous In₂O₃", "defect": "one added H", "method": "Plane-wave PAW DFT in VASP 6.6.1, with the potentials In_d, Ga_d_GW, Zn, O and H, at 450 eV, in a periodic amorphous cell of about 72 metal atoms, made self-consistent at the one k-point (¼, ¼, ¼). Each run begins with a rough one in PBEsol, which in a charged cell gives a BRMIX warning, as it starts from neutral atoms. Every run is a single point at a structure that r²SCAN relaxed in our DFT code, in a cell that a learned potential had quenched. A defect's structure is a minimum from a search about one site. It needn't be the lowest there, nor its charge the stable one. The cell has one defect for about 100 O, and a uniform background cancels any charge. Its O are matched to the perfect film's by the least movement, which also names any vacant site, and a distance from the defect is from the nearest of that site and its H. r²SCAN and LAK are meta-GGAs, and HSE06 is a screened hybrid. A shift is a core electron's binding energy, as XPS sees it, less its element's mean in the perfect cell. An initial-state shift has no hole, and is that of the depth of r²SCAN's 1s level, for the metals too. A shift with the hole comes from the cost in total energy of taking an electron from one atom's O 1s, In 3d, Ga 2p or Zn 2p shell and out of the cell, while the valence electrons relax, without spin, and the atoms and the other core electrons are held. That cost less the 1s level's depth is set against its mean over eight O, or two atoms of that metal, drawn at random from the perfect cell, and the difference is added to the initial-state shift. A defect's cell is aligned with the perfect one on the levels of the half of the atoms that lie furthest from the defect. The atoms described are any hydroxyl's O, the nearest metal to any H on metal and, where electrons are trapped, the nearby metal or pair of metals whose spheres gain most s electrons in r²SCAN. Beside an H, those must also match the metals that hold the electrons in our DFT code. If that leaves no O or no metal, the most changed one is added, which is that within 4 Å whose 1s level the defect moves most, up or down. In, Ga and Zn count as bonded to O within 2.65, 2.35 and 2.5 Å, and to H within 2.45, 2.2 and 2.25, and H to O within 1.3.", "film's_making": "The film is modelled by 7 cubic, periodic and stoichiometric cells of 180 atoms, with no surface and no hydrogen of their own. A learned potential cooled each from a melt, at 30 K/ps from 1,900 to 700 K, at no pressure. Most compositions were cooled more slowly, but those like this one then tend to crystallise. 5 more of this film's cells were dropped for beginning to crystallise. r²SCAN relaxed the cells to zero pressure, though a cube keeps a shear stress of about 1 GPa, and aged them: it put a vacancy (neutral, and +2) or a proton at each O, or a hydride beside each metal atom, relaxed, undid that and relaxed again, and kept any form that was over 0.04 eV lower with no O–O or metal–metal bond. A wider search can still find lower ones. A sputtered or ALD film isn't made so, and its structure may differ.", "known_errors": "An initial-state shift can have the wrong sign beside a defect: in our first 450 or so defects, r²SCAN's hole added 0.4 to 1.0 eV at a hydroxyl, and took 0.3 to 1.0 eV from a metal with trapped electrons, 0.2 ± 0.1 from a hydride's metal and 0.1 ± 0.2 from an O beside a vacancy. Beside a charged defect that was alone, with no free carriers, the shifts would be roughly 0.2 eV higher for each positive charge and lower for each negative one, which can be 100% of them, and that isn't added. The few drawn atoms leave the zero of the shifts with a hole unsure by about 0.04 eV, or 8% of a shift of 0.5 eV. In five defects' cells, a cutoff of 600 eV or four k-points moved r²SCAN's shifts by at most 0.01 eV, or 2% of their mean size. Between gases, such shifts were within about 5% of those of PySCF with all electrons, though each metal had only two or three gases. No larger cell was tried, and no second code has repeated a film.", "lab_check": "Against hydroxyls' measured O 1s shifts in eight crystalline hydroxides and oxyhydroxides, r²SCAN's were 14% (0.16 eV) off on average, mostly too small, which passes our bar of 25%. LAK's and HSE06's were 12% off. In amorphous InGaZnO₄, ZnGa₂O₄ and ZnAl₂O₄, seven separations of O 1s from a metal's line, less the same in that metal's own oxide, were 92% (0.23 eV) off in r²SCAN, which misses that bar, though the sources themselves scatter by 0.1 to 0.3 eV. The shifts of metal–metal bonds in GaSe and InSe had the right sign and were 33% too small, but are too few for a test. No shift at a vacancy or a hydride was checked.", "series": "XPS shifts: added H atoms in amorphous In₂O₃", "cell": {"name": "cell 4, site 104", "atoms_with_no_defect": "In72 O108", "side_Å": 13.44, "film's_density_g/cm³": 6.77}, "charge": "−1", "hydrogen_is": "H on metal", "atoms_within_4_Å_of_the_defect_or_described_below,_by_their_numbers_in_this_cell,_xyz_in_Å": "H 180: 0.00 0.00 0.00; In 42: -0.22 1.28 1.28; In 4: 0.52 -1.83 -0.70; O 114: -0.72 -2.47 0.91; O 156: -2.03 0.29 -1.88; O 88: 1.07 -0.74 -2.50; O 82: 2.46 -1.40 0.29; O 104: 1.97 1.62 1.32; O 137: -2.54 0.40 1.36; O 127: -1.30 2.72 0.02; In 10: -0.32 0.60 -3.05; O 169: 0.35 0.21 3.15; In 65: -3.02 1.49 -0.48; In 56: -2.55 -1.70 1.49; O 106: -0.90 -2.65 -2.13; In 25: 3.51 0.41 0.46; O 159: 0.15 2.53 -2.70; In 38: -2.67 -1.66 -1.98; O 99: -0.76 2.71 2.69; O 147: 3.43 1.42 -1.43", "about_this_form": ["This form came from a search for H on metal, which usually isn't the lowest at this charge: in r²SCAN a hydroxyl beside a metal–metal bond is often lower.", "The film doesn't go back once this defect is undone, so its changes include a lasting rearrangement."], "atoms": [{"line": "O 1s of atom 106", "is": "the most changed O within 4 Å", "neighbours_(and_how_many_O_each_metal_has)": "In at 2.03 Å (4 O), In at 2.09 Å (5 O), In at 2.17 Å (5 O)", "from_the_defect_Å": 3.52, "in_the_perfect_film": "In at 2.06 Å (4 O), In at 2.14 Å (5 O), In at 2.21 Å (5 O)", "moved_from_there_Å": 0.13, "initial-state_shift_in_r²SCAN_eV": -0.28, "of_which_the_change_from_the_perfect_film_eV": -0.29, "shift_with_the_hole_eV": {"r²SCAN": -0.24, "LAK": -0.22, "HSE06": -0.25}}, {"line": "In 3d of atom 42", "is": "the nearest metal to an H on metal", "neighbours": "O at 2.08, 2.19, 2.21, 2.23 and 2.48 Å; H at 1.82 Å; nearest metal In at 3.29 Å", "from_the_defect_Å": 1.82, "in_the_perfect_film": "O at 2.16, 2.17, 2.19, 2.21, 2.30 and 2.36 Å; nearest metal In at 3.29 Å", "moved_from_there_Å": 0.18, "initial-state_shift_in_r²SCAN_eV": 0.05, "of_which_the_change_from_the_perfect_film_eV": -0.06, "shift_with_the_hole_eV": {"r²SCAN": -0.13, "LAK": -0.14, "HSE06": -0.15}}], "other_atoms_within_4_Å": {"columns": "the atom (and its neighbours), its distance from the defect in Å, its initial-state shift in r²SCAN, and the change in that from the perfect film, in eV", "rows": ["In 4 (5 O and 1 H, was 5 O) 2.03 0.10 0.05", "O 114 (In3) 2.73 -0.17 -0.12", "O 156 (In3) 2.78 -0.09 0.21", "O 88 (In3) 2.82 -0.27 -0.01", "O 82 (In4) 2.84 0.35 -0.08", "O 104 (In4) 2.87 0.06 -0.23", "O 137 (In4) 2.91 0.23 -0.12", "O 127 (In4) 3.01 -0.23 -0.02", "In 10 (5 O) 3.12 0.02 -0.11", "O 169 (In4) 3.18 0.09 -0.19", "In 65 (6 O) 3.40 -0.24 0.04", "In 56 (5 O) 3.40 0.05 0.04", "In 25 (6 O) 3.56 -0.02 -0.14", "O 159 (In3) 3.70 -0.20 -0.09", "In 38 (4 O) 3.71 -0.33 -0.07", "O 99 (In3) 3.89 -0.69 -0.12", "O 147 (In3) 3.97 -0.34 -0.14"]}, "initial-state_shifts_in_r²SCAN_of_the_cell's_108_O": {"mean_change_from_the_perfect_film_of_the_12_within_4_Å_eV": -0.1, "greatest_eV": {"here": 0.81, "at_the_same_sites_in_the_perfect_film": 0.6}, "number_over_+0.8_eV": {"here": 1, "at_the_same_sites_in_the_perfect_film": 0}}, "rough_addition_to_the_shifts_beside_the_defect_if_it_were_alone,_with_no_background_or_free_carriers,_as_a_point_charge_in_the_film's_calculated_static_permittivity_eV": -0.16, "mean_seconds_for_one_hole_on_16_vCPUs,_with_the_last_two_starting_from_r²SCAN's_orbitals": {"the start in PBEsol": 351, "r²SCAN": 538, "LAK": 511, "HSE06": 2355}, "run_times": ["r²SCAN ground state, with core levels and field gradients, in VASP, 2 runs (180 to 181 atoms): 379 to 721 s each on 16 vCPUs (AMD EPYC).", "single points with a core hole in r²SCAN, then LAK, then HSE06, in VASP, 2 runs (181 atoms): 3,609 to 3,907 s each on 16 vCPUs (AMD EPYC, Intel Xeon).", "LAK ground state, with core levels and field gradients, in VASP (181 atoms): 851 s on 16 vCPUs (AMD EPYC).", "HSE06 ground state, with core levels and field gradients, in VASP (181 atoms): 2,329 s on 16 vCPUs (Intel Xeon)."]}